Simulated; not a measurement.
{"formula": "K2FeP2S6", "space_group": "P2_1/c", "property": "band gap", "method": {"name": "HSE06, without phonons or spin–orbit coupling", "program": "dft", "known_error": "In our tests on 44 magnetic insulators of 3d metals, HSE06 missed the measured gap, mostly an edge of absorption, by 0.7 eV on average, and was usually too wide."}, "notes": ["Whether the gap is direct is judged in the zone of the magnetic cell, which is twice as large as the crystal's primitive cell and folds its bands.", "HSE06 can open a false gap in a magnetic chalcogenide, pnictide or intermetallic compound of V, Cr, Fe, Co or Ni that is really a metal, or make a real gap far too wide: in one of our tests three times the measured one.", "Excitations within a partly filled d shell can absorb light far below this gap.", "The remaining notes are on the crystal's structure and ground state.", "r²SCAN can choose the wrong magnetic order, or give one to a crystal that really has none."], "structure": {"cell": {"a": 6.042, "b": 12.295, "c": 8.55, "beta": 121.59}, "sites": [["K", "4e", 0.3224, 0.1885, 0.5377], ["Fe", "2a", 0, 0, 0], ["P", "4e", 0.346, 0.5325, 0.3654], ["S", "4e", 0.0696, 0.0841, 0.7566], ["S", "4e", 0.1984, 0.663, 0.4244], ["S", "4e", 0.4493, 0.0601, 0.2576]], "relaxed_in": "r²SCAN", "starting_structure": "a measured one from the Crystallography Open Database"}, "values": {"band_gap_eV": 3.39, "gap_type": "indirect", "least_direct_gap_eV": 3.45}, "ground_state": {"method": "r²SCAN", "program": "dft", "energy_above_hull_meV_per_atom": 0, "band_gap_eV": 1.26, "magnetic_order": "antiferromagnetic"}, "run_times": {"this_property": ["HSE06 single point with band energies (44 atoms, 6 k-points, bands at 8 k-points, spin-polarised): 2.5 min on 32 vCPUs (AMD EPYC)."]}}